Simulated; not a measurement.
{"formula": "C9H22ClNO6", "space_group": "P-1", "property": "relaxed structure and formation energy", "method": {"name": "r²SCAN+rVV10", "program": "dft", "known_error": "On molecular and organic crystals with hydrogen in our tests, none with a Hubbard U, it put 14 formation energies 0.1 eV per atom below their measured enthalpies, and made volumes 5% too small, on average. Its competing phases and elements may have used any of our builds. Put on one zero, their energies agreed within 0.13 meV per atom in nine of ten, but about one magnetic run in fifty ended in another state."}, "notes": ["The hull is built from a list of measured and predicted phases of these elements, in the same method. Most of those were relaxed by a learned potential and then loosely by DFT, which in a few left the potential's cell as it was.", "The formation energy leaves out zero-point energy, which matters with so much hydrogen, and in our tests those of compounds rich in N–H bonds lay 0.06 to 0.19 eV per atom below their measured enthalpies.", "The cohesive energy is relative to free atoms, and not to free molecules.", "An organic compound can lie far above the hull and still keep, since its bonds change only over high barriers.", "The groups are judged by their atoms' distances, and leave out bonds to metals.", "A label such as C1 counts that element's sites, in the structure's order.", "The formation energy is relative to graphite, H₂ molecules, O₂ molecules, N₂ molecules and Cl₂ molecules.", "Our list of phases has no other structure of this formula, so none was compared.", "In a crystal of molecules, the gap in r²SCAN+rVV10 was typically 35 to 45% narrower than by G₀W₀ in our tests."], "values": {"formation_energy_eV_per_atom": -0.466, "energy_above_hull_meV_per_atom": 185, "cohesive_energy_eV_per_atom": 4.16, "band_gap_eV": 6.15, "gap_is_direct": true, "least_direct_gap_eV": 6.15, "density_g_per_cm3": 1.54, "volume_Å3_per_atom": 7.62, "magnetic_order": "none", "covalent_groups_of_non_metals_per_formula_unit": {"C9H22NO6": 1}, "dimensions_of_bonding": 0, "is_polar": false, "nearest_neighbours_Å": {"H–O": 0.97, "H–N": 1.04, "C–H": 1.09, "H–Cl": 2.05}, "neighbours": {"C1, C3 and C4": "1 H at 1.09 Å, 2 C at 1.51 to 1.53 Å and 1 N at 1.52 Å", "C2, C5, C6, C7, C8 and C9": "2 H at 1.09 to 1.10 Å (106 to 108° apart), 1 O at 1.42 to 1.43 Å and 1 C at 1.51 to 1.53 Å (O–C–C 110 to 112°)", "H1, H2, H3, H4, H5, H6, H7, H9, H10, H11, H12, H13, H15, H17 and H18": "1 C at 1.09 to 1.10 Å", "H8, H16, H20 and H21": "1 O at 0.97 to 0.99 Å, facing 1 Cl at 2.05 to 2.23 Å (O–H···Cl 153 to 174°)", "H14": "1 N at 1.04 Å, facing 1 O at 2.08 Å (N–H···O 120°)", "H19": "1 O at 0.97 Å, facing 1 O at 2.11 Å (O–H···O 136°)", "H22": "1 O at 0.98 Å, facing 1 O at 1.77 Å (O–H···O 167°)", "O1, O2, O3, O4, O5 and O6": "1 H at 0.97 to 0.99 Å and 1 C at 1.42 to 1.43 Å", "N": "1 H at 1.04 Å and 3 C at 1.52 Å", "Cl": "1 H at 2.05 Å"}, "lowest_mixture_of_other_formulas": [{"formula": "H2O", "space_group": "R-3", "share_of_atoms": 0.462, "formation_energy_eV_per_atom": -1.067, "structure_is_from": "the Materials Project"}, {"formula": "CH4", "space_group": "I-43m", "share_of_atoms": 0.192, "formation_energy_eV_per_atom": -0.258, "structure_is_from": "the Materials Project"}, {"formula": "C", "share_of_atoms": 0.192}, {"formula": "NH4Cl", "space_group": "P-43m", "share_of_atoms": 0.154, "formation_energy_eV_per_atom": -0.706, "structure_is_from": "the Materials Project"}], "energy_above_that_mixture_meV_per_atom": 185}, "structure": {"cell": {"a": 6.833, "b": 8.126, "c": 10.988, "alpha": 91.97, "beta": 102.68, "gamma": 90.72}, "sites": [["C", "2i", 0.0392, 0.4973, 0.2413], ["C", "2i", 0.0791, 0.8605, 0.6271], ["C", "2i", 0.0983, 0.2128, 0.1472], ["C", "2i", 0.1069, 0.2466, 0.3819], ["C", "2i", 0.1143, 0.8092, 0.9278], ["C", "2i", 0.167, 0.6197, 0.3344], ["C", "2i", 0.1813, 0.4882, 0.7581], ["C", "2i", 0.2447, 0.2664, 0.0691], ["C", "2i", 0.3, 0.1539, 0.4308], ["H", "2i", 0.0553, 0.527, 0.1478], ["H", "2i", 0.0919, 0.8768, 0.5303], ["H", "2i", 0.1001, 0.3484, 0.4478], ["H", "2i", 0.117, 0.9215, 0.9864], ["H", "2i", 0.1131, 0.7435, 0.312], ["H", "2i", 0.1443, 0.0929, 0.184], ["H", "2i", 0.1538, 0.5971, 0.4296], ["H", "2i", 0.196, 0.0576, 0.7239], ["H", "2i", 0.2144, 0.798, 0.673], ["H", "2i", 0.219, 0.8311, 0.8678], ["H", "2i", 0.225, 0.367, 0.7952], ["H", "2i", 0.2161, 0.3907, 0.0359], ["H", "2i", 0.2272, 0.1824, -0.013], ["H", "2i", 0.2828, 0.3529, 0.2808], ["H", "2i", 0.2725, 0.5797, 0.8209], ["H", "2i", 0.3008, 0.7088, 0.0588], ["H", "2i", 0.2947, 0.1101, 0.5232], ["H", "2i", 0.3128, 0.0469, 0.3703], ["H", "2i", 0.3562, 0.5245, 0.6434], ["H", "2i", 0.4098, 0.6957, 0.2794], ["H", "2i", 0.4732, 0.152, 0.1619], ["H", "2i", 0.5064, 0.3127, 0.5186], ["O", "2i", 0.0604, 0.0158, 0.6871], ["O", "2i", 0.1732, 0.6737, 0.0046], ["O", "2i", 0.2152, 0.4976, 0.6349], ["O", "2i", 0.3748, 0.6077, 0.3309], ["O", "2i", 0.4432, 0.2668, 0.1423], ["O", "2i", 0.4707, 0.2575, 0.4359], ["N", "2i", 0.1293, 0.3275, 0.2625], ["Cl", "2i", 0.4991, 0.8893, 0.1876]], "relaxed_in": "r²SCAN+rVV10", "before_relaxation": {"source": "a measured one from the Crystallography Open Database", "space_group": "P-1", "cell": {"a": 6.893, "b": 8.234, "c": 11.242, "alpha": 92.29, "beta": 102.85, "gamma": 91.28}, "sites": [["C", "2i", 0.0356, 0.4966, 0.2408], ["C", "2i", 0.0809, 0.8577, 0.6293], ["C", "2i", 0.0961, 0.2143, 0.1497], ["C", "2i", 0.1033, 0.2506, 0.3796], ["C", "2i", 0.1142, 0.8083, 0.9261], ["C", "2i", 0.1632, 0.6202, 0.3312], ["C", "2i", 0.1834, 0.4909, 0.7576], ["C", "2i", 0.2451, 0.2659, 0.0753], ["C", "2i", 0.2954, 0.1615, 0.4288], ["H", "2i", 0.0506, 0.519, 0.1634], ["H", "2i", 0.092, 0.8724, 0.5434], ["H", "2i", 0.096, 0.3391, 0.4361], ["H", "2i", 0.113, 0.9085, 0.9768], ["H", "2i", 0.118, 0.7238, 0.3103], ["H", "2i", 0.1305, 0.1116, 0.1801], ["H", "2i", 0.155, 0.6014, 0.4136], ["H", "2i", 0.171, 0.046, 0.7132], ["H", "2i", 0.2, 0.8086, 0.6724], ["H", "2i", 0.211, 0.8211, 0.8748], ["H", "2i", 0.218, 0.3862, 0.7879], ["H", "2i", 0.2252, 0.3735, 0.0513], ["H", "2i", 0.228, 0.1957, 0.0047], ["H", "2i", 0.257, 0.3554, 0.2785], ["H", "2i", 0.265, 0.5719, 0.8119], ["H", "2i", 0.268, 0.703, 0.047], ["H", "2i", 0.289, 0.1214, 0.5085], ["H", "2i", 0.309, 0.0724, 0.373], ["H", "2i", 0.332, 0.52, 0.6446], ["H", "2i", 0.393, 0.685, 0.284], ["H", "2i", 0.463, 0.169, 0.1603], ["H", "2i", 0.496, 0.3063, 0.5069], ["O", "2i", 0.0607, 0.0117, 0.6868], ["O", "2i", 0.1691, 0.6754, 0.0017], ["O", "2i", 0.2137, 0.4985, 0.6364], ["O", "2i", 0.3689, 0.6095, 0.327], ["O", "2i", 0.4411, 0.2633, 0.1489], ["O", "2i", 0.4638, 0.268, 0.4374], ["N", "2i", 0.1259, 0.3296, 0.2624], ["Cl", "2i", 0.499, 0.8878, 0.1877]]}}, "measured": ["Measured at 153 K: a = 6.893 Å, b = 8.234 Å, c = 11.242 Å, α = 92.29°, β = 102.85° and γ = 91.28° (Journal of Organic Chemistry, 2010; COD 4025515). The relaxed volume is 4.3% smaller. In the measured cell, the relaxed fractional coordinates put every atom but H within 0.11 Å of its measured place, and every H within 0.24 Å. A measured place of H is often rough, above all where it was found with X-rays, which hardly see H and put it too near the atom that it is bonded to."], "notes_on_the_results": {"notes": ["DFT reaches this structure both by itself and after a learned potential has taken the relaxation's first steps. No distortion of lower symmetry was looked for, except any that an order of spins or orbitals brings, so the crystal may be unstable against one.", "The strongest bonds, judged by their lengths, form separate C₉H₂₂O₆N groups and single Cl atoms, and the shortest contact between those is H–O at 1.77 Å. That joins two of one kind of part, and not parts of different kinds. Between atoms other than H it is O–O at 2.73 Å.", "No moments survive from a start with parallel spins.", "The band gap is direct, at Γ. The valence bands are as high at a point near k = (0.03, 0.17, 0.17), to within 0.01 eV. Here k is in the reciprocal axes of the conventional cell."]}, "run_times": {"relaxation_and_ground_state": ["The learned potential PET-MAD, first guess at the structure, which DFT may not use (78 atoms): 51 s on 4 vCPUs (AMD EPYC).", "r²SCAN+rVV10 single point, 2 runs (78 atoms, 18 k-points, spin-polarised): 14 to 15 s each on 16 vCPUs (AMD EPYC).", "r²SCAN+rVV10 relaxation, 3 runs (78 atoms): from 23 s (12 k-points, 10 steps) to 59 s (18 k-points, 13 steps) on 16 vCPUs (AMD EPYC), summing to 1.8 min.", "r²SCAN+rVV10 single point with band energies, 2 runs (78 atoms, 18 k-points): 17 s (bands at 29 k-points) and 27 s (bands at 95 k-points) on 16 vCPUs (AMD EPYC).", "Together these used 52 vCPU-minutes."]}}